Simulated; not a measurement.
{"conductor": "RuSi (CsCl type)", "space_group": "Pm-3m (221)", "shape": "a free-standing (110) film", "atoms_in_the_bare_cut's_repeat": "Ru9Si9", "nominal_thickness_nm_at_r²SCAN's_lattice": 1.86, "series": ["The (110) films of RuSi (CsCl type)", "Conductors' bare films of about 1.8 nm in thickness"], "about": "The ballistic conductance counts the channels that are open along the current, with the atoms at rest. It's the most that this perfect periodic structure could pass, with ideal contacts, and isn't a resistivity: a real line conducts far less once it's longer than a mean free path, and roughness can scatter its surface's states most.", "method": "Plane-wave PAW DFT in VASP, in r²SCAN, PBEsol, RPBE and PBEsol+SOC, at 450 eV, with the datasets Si and Ru_pv, about 15 Å of vacuum and no dipole correction. The structure is r²SCAN's, and in PBEsol and RPBE it's scaled evenly to that method's own bulk volume, without being relaxed again. PBEsol+SOC adds spin–orbit coupling to PBEsol's converged potential, without further self-consistency. The self-consistent run, which gives the work function, has a Gaussian smearing of 0.06 eV, and k-points that span 60 Å or more. In its fixed potential we took the bands and their slopes at 476 k-points in r²SCAN, on a mesh that is 2 times as fine near the Fermi level. Our own script then continued each level linearly across its cell of that mesh, found the chemical potential at 300 K, and averaged the number of open channels over the electrons' energies. The bulk's values are calculated likewise, along the same direction. The nominal thickness is that of a layer that holds the conductor's atoms at the bulk's mean volume for an atom. The excess energy is at 0 K, over as much of the bulk crystal as its atoms make. 1 fΩ m² is 10⁻¹⁵ Ω m², and one quantum is 77.5 µS.", "structure_found_by": "It's a flat cut through the crystal. It keeps r²SCAN's bulk lattice along its plane, in the shortest repeat. PBEsol relaxed all its atoms, both as cut and from a shaken start with no symmetry. The shaken one ended no lower, to within 7 meV, so r²SCAN then relaxed the other. Longer repeats and other packings weren't searched, so it needn't be the lowest form, and a real film might reconstruct or break up. r²SCAN's relaxation has 0.1 eV of smearing, and k-points that span 40 Å or more. With those it also tried a start with parallel moments and one with mixed signs. No moment of 0.1 μB stayed that lowers the cell by 3 meV, so the final runs start with no spin.", "tests": "Our sums gave free electrons' exact conductance within 1% in one, two and three dimensions, but they can miscount at a node or a small gap, usually upwards, unless the mesh there is very fine. Several metals' bulk conductances are within about 1% of those that a second code, our DFT code, gave by another method, and CoSi's and CuAl2's within 3%. A finer mesh moved most tested bulks' by at most about 1%. In seven films, of Cu, Ru, Mo, NiAl, MoP, CoSi and NbAs, a cutoff of 600 eV, 5 Å more vacuum, denser k-points or a finer mesh for the bands moved r²SCAN's conductance by at most 1.1%, its excess energy by 0.4% and its work function by 0.03 eV (0.7%). ", "lab_check": "The conductance hasn't been checked against measurements. The work functions missed our check, on 24 clean faces of ten elements, in films of 1.5 nm or more, against Derry, Kern and Worth's recommended values (as arXiv:1902.07811 quotes them). On average r²SCAN's were 0.28 eV (5.9%) off, PBEsol's 0.20 eV (4.2%) and RPBE's 0.41 eV (8.7%), mostly too low, where our mark was 5%. Their changes between faces were 38 to 43% off, against a mark of 35%, though about 89% had the right sign.", "results": {"r²SCAN": {"ballistic_conductance_along": {"[001]": {"in_quanta_of_2e2_over_h_per_nm_of_width": 15.8, "per_area_of_the_cross_section_per_fOhm_m2": 0.66, "the_bulk's_per_fOhm_m2": 0.433, "over_the_bulk's": 1.52, "quanta_with_the_chemical_potential_shifted_by_eV": {"-0.2": 15.9, "-0.1": 16.1, "+0.1": 15.1, "+0.2": 14.0}, "conductivity_over_the_bulk's_if_all_states_had_one_lifetime": 1.07}, "[1-10]": {"in_quanta_of_2e2_over_h_per_nm_of_width": 10.9, "per_area_of_the_cross_section_per_fOhm_m2": 0.454, "the_bulk's_per_fOhm_m2": 0.431, "over_the_bulk's": 1.05, "quanta_with_the_chemical_potential_shifted_by_eV": {"-0.2": 12.2, "-0.1": 11.7, "+0.1": 10.2, "+0.2": 9.16}, "conductivity_over_the_bulk's_if_all_states_had_one_lifetime": 0.749}}, "density_of_states_at_the_chemical_potential_per_eV_and_atom_of_the_conductor": 0.247, "the_bulk's_density_of_states": 0.118, "work_function_eV": 4.96, "excess_energy_eV_per_atom": 0.139, "excess_energy_per_nominal_surface_J_m2": 1.67}, "PBEsol": {"lengths_scaled_by": 0.9982, "ballistic_conductance_along": {"[001]": {"in_quanta_of_2e2_over_h_per_nm_of_width": 16.3, "per_area_of_the_cross_section_per_fOhm_m2": 0.682, "the_bulk's_per_fOhm_m2": 0.455, "over_the_bulk's": 1.5, "quanta_with_the_chemical_potential_shifted_by_eV": {"-0.2": 16.2, "-0.1": 16.4, "+0.1": 15.5, "+0.2": 14.4}, "conductivity_over_the_bulk's_if_all_states_had_one_lifetime": 1.07}, "[1-10]": {"in_quanta_of_2e2_over_h_per_nm_of_width": 11.2, "per_area_of_the_cross_section_per_fOhm_m2": 0.467, "the_bulk's_per_fOhm_m2": 0.451, "over_the_bulk's": 1.03, "quanta_with_the_chemical_potential_shifted_by_eV": {"-0.2": 12.3, "-0.1": 11.8, "+0.1": 10.5, "+0.2": 9.31}, "conductivity_over_the_bulk's_if_all_states_had_one_lifetime": 0.763}}, "density_of_states_at_the_chemical_potential_per_eV_and_atom_of_the_conductor": 0.267, "the_bulk's_density_of_states": 0.129, "work_function_eV": 5.03, "excess_energy_eV_per_atom": 0.158, "excess_energy_per_nominal_surface_J_m2": 1.9}, "RPBE": {"lengths_scaled_by": 1.011, "ballistic_conductance_along": {"[001]": {"in_quanta_of_2e2_over_h_per_nm_of_width": 16.2, "per_area_of_the_cross_section_per_fOhm_m2": 0.669, "the_bulk's_per_fOhm_m2": 0.444, "over_the_bulk's": 1.51, "quanta_with_the_chemical_potential_shifted_by_eV": {"-0.2": 16.1, "-0.1": 16.5, "+0.1": 15.2, "+0.2": 13.4}, "conductivity_over_the_bulk's_if_all_states_had_one_lifetime": 1.06}, "[1-10]": {"in_quanta_of_2e2_over_h_per_nm_of_width": 11.5, "per_area_of_the_cross_section_per_fOhm_m2": 0.475, "the_bulk's_per_fOhm_m2": 0.441, "over_the_bulk's": 1.08, "quanta_with_the_chemical_potential_shifted_by_eV": {"-0.2": 12.5, "-0.1": 12.1, "+0.1": 10.6, "+0.2": 8.96}, "conductivity_over_the_bulk's_if_all_states_had_one_lifetime": 0.798}}, "density_of_states_at_the_chemical_potential_per_eV_and_atom_of_the_conductor": 0.281, "the_bulk's_density_of_states": 0.135, "work_function_eV": 4.8, "excess_energy_eV_per_atom": 0.122, "excess_energy_per_nominal_surface_J_m2": 1.43}, "PBEsol+SOC": {"lengths_scaled_by": 0.9982, "ballistic_conductance_along": {"[001]": {"in_quanta_of_2e2_over_h_per_nm_of_width": 15.5, "per_area_of_the_cross_section_per_fOhm_m2": 0.649, "the_bulk's_per_fOhm_m2": 0.439, "over_the_bulk's": 1.48, "quanta_with_the_chemical_potential_shifted_by_eV": {"-0.2": 15.1, "-0.1": 15.6, "+0.1": 14.9, "+0.2": 13.9}, "conductivity_over_the_bulk's_if_all_states_had_one_lifetime": 1.02}, "[1-10]": {"in_quanta_of_2e2_over_h_per_nm_of_width": 9.97, "per_area_of_the_cross_section_per_fOhm_m2": 0.417, "the_bulk's_per_fOhm_m2": 0.431, "over_the_bulk's": 0.968, "quanta_with_the_chemical_potential_shifted_by_eV": {"-0.2": 11.2, "-0.1": 10.8, "+0.1": 9.38, "+0.2": 8.37}, "conductivity_over_the_bulk's_if_all_states_had_one_lifetime": 0.662}}, "density_of_states_at_the_chemical_potential_per_eV_and_atom_of_the_conductor": 0.269, "the_bulk's_density_of_states": 0.129}}, "agreement_on_the_conductance_per_area": {"[001]": {"range_across_methods_as_percent_of_their_mean": 5, "it_is": "above the bulk's in every method"}, "[1-10]": {"range_across_methods_as_percent_of_their_mean": 13, "it_is": "above the bulk's in some methods, and below it in others"}}, "inside_the_film": {"about": "In r²SCAN. The shares of the conductance along [001] weigh each state by its projections on the atoms' spheres, which favour d orbitals.", "layers": 9, "spacings_of_the_top_layers_in_the_bulk_and_here_A": [[2.062, 2.049], [2.062, 2.062], [2.062, 2.056]], "percent_of_the_conductance_by_layer_from_the_top": [["RuSi", 20.7], ["RuSi", 9.8], ["RuSi", 8.8], ["RuSi", 7.3], ["RuSi", 6.9], ["RuSi", 7.3], ["RuSi", 8.8], ["RuSi", 9.8], ["RuSi", 20.7]]}, "structure_in_r²SCAN": {"repeat_A": [[2.9158, 0.0, 0.0], [0.0, 4.1235, 0.0]], "currents'_directions": {"[001]": [1.0, 0.0, 0.0], "[1-10]": [0.0, 1.0, 0.0]}, "atoms_A": [["Ru", 2.916, 2.062, 7.597], ["Si", 1.458, 0.0, 7.45], ["Ru", 2.916, 0.0, 9.626], ["Si", 1.458, 2.062, 9.52], ["Ru", 2.916, 2.062, 11.648], ["Si", 1.458, 0.0, 11.621], ["Ru", 2.916, 0.0, 13.703], ["Si", 1.458, 2.062, 13.679], ["Ru", 2.916, 2.062, 15.75], ["Si", 1.458, 0.0, 15.75], ["Ru", 2.916, 0.0, 17.797], ["Si", 1.458, 2.062, 17.821], ["Ru", 2.916, 2.062, 19.852], ["Si", 1.458, 0.0, 19.879], ["Ru", 2.916, 0.0, 21.874], ["Si", 1.458, 2.062, 21.98], ["Ru", 2.916, 2.062, 23.903], ["Si", 1.458, 0.0, 24.05]]}, "run_times": ["r²SCAN relaxation of a bulk crystal, in VASP, 2 runs (2 atoms): 12 to 34 s each on 16 vCPUs (AMD EPYC).", "r²SCAN bands of a bulk crystal, in VASP (2 atoms): 191 s on 16 vCPUs (AMD EPYC).", "PBEsol relaxation of a bulk crystal, in VASP, 2 runs (2 atoms): 7 to 14 s each on 16 vCPUs (Intel Xeon).", "PBEsol bands of a bulk crystal, in VASP (2 atoms): 105 s on 16 vCPUs (Intel Xeon).", "RPBE relaxation of a bulk crystal, in VASP, 2 runs (2 atoms): 9 to 11 s each on 16 vCPUs (AMD EPYC).", "RPBE bands of a bulk crystal, in VASP (2 atoms): 84 s on 16 vCPUs (Intel Xeon).", "PBEsol bands with spin–orbit coupling of a bulk crystal, in VASP (2 atoms): 659 s on 16 vCPUs (AMD EPYC).", "PBEsol relaxation of a film, in VASP, 2 runs (18 atoms): 461 to 1,122 s each on 16 vCPUs (AMD EPYC).", "r²SCAN relaxation of a film, in VASP (18 atoms): 1,181 s on 16 vCPUs (Intel Xeon).", "r²SCAN single point of a film, in VASP, 2 runs (18 atoms): 626 to 809 s each on 16 vCPUs (AMD EPYC).", "r²SCAN bands of a film, in VASP (18 atoms): 5,190 s on 16 vCPUs (AMD EPYC).", "r²SCAN single point of a bulk crystal, in VASP (2 atoms): 185 s on 16 vCPUs (AMD EPYC).", "PBEsol bands of a film, in VASP (18 atoms): 1,990 s on 16 vCPUs (AMD EPYC).", "PBEsol single point of a bulk crystal, in VASP (2 atoms): 39 s on 16 vCPUs (AMD EPYC).", "RPBE bands of a film, in VASP (18 atoms): 3,711 s on 16 vCPUs (AMD EPYC).", "RPBE single point of a bulk crystal, in VASP (2 atoms): 36 s on 16 vCPUs (AMD EPYC).", "PBEsol bands with spin–orbit coupling of a film, in VASP (18 atoms): 14,273 s on 16 vCPUs (AMD EPYC)."]}